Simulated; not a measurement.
{"formula": "Ca6Sn2NCl", "space_group": "Fm-3m", "property": "effective masses", "method": {"name": "r²SCAN+rVV10 without spin–orbit coupling or phonons, as the bare bands' conductivity masses, averaged over each edge's carriers at 300 K", "program": "The DFT code and BoltzTraP2 26.3.1", "known_error": "In our tests against HSE06 with spin–orbit coupling, r²SCAN's mean masses were 8% off for the electrons of 12 semiconductors and 13% off for the holes of nine, which were mostly too light."}, "notes": ["The distance to the next band is the least at one k-point, among the states within 0.1 eV of the edge.", "Spin–orbit coupling on its heavy atoms can change the masses markedly.", "Spin–orbit coupling splits a degenerate valence top, and in our tests on nine cubic crystals made the holes' density-of-states mass 1.8 times lighter.", "The remaining notes are on the crystal's structure and ground state.", "The ground state's two gaps alone don't show whether spin–orbit coupling has inverted the bands.", "With spin–orbit coupling a gap in r²SCAN+rVV10 is usually too narrow, unless the bands are inverted, so it needn't be nearer the real one than the gap without."], "caution": "Some of these results are doubtful; see the notes after them.", "values": {"electron_mass_mₑ": 0.13, "electron_density_of_states_mass_mₑ": 0.32, "effective_density_of_conduction_states_at_300_K_per_cm3": 4.5e+18, "conduction_bottom_at": "Γ", "distance_to_the_next_conduction_band_eV": 0.0, "hole_mass_mₑ": 0.099, "hole_density_of_states_mass_mₑ": 0.31, "effective_density_of_valence_states_at_300_K_per_cm3": 4.2e+18, "valence_top_at": "Γ", "distance_to_the_next_valence_band_eV": 0.0}, "structure": {"cell": {"a": 10.089}, "sites": [["Ca", "24e", 0.2319, 0, 0], ["Sn", "8c", 0.25, 0.25, 0.25], ["N", "4a", 0, 0, 0], ["Cl", "4b", 0.5, 0.5, 0.5]], "relaxed_in": "r²SCAN+rVV10", "starting_structure": "a calculated one from the Alexandria database"}, "ground_state": {"method": "r²SCAN+rVV10", "program": "dft", "energy_above_hull_meV_per_atom": 7, "magnetic_order": "none"}, "notes_on_the_results": {"notes": ["Two bands meet at the conduction bottom, to within 5 meV.", "Three bands meet at the valence top, to within 5 meV.", "A check of the slopes at some points suggests that the interpolation makes the electrons about 9% too light.", "A check of the slopes at some points suggests that the interpolation makes the holes about 10% too light.", "The remaining notes are on the crystal's structure and ground state.", "In r²SCAN+rVV10, a gap as narrow as this crystal's is often half the real one, or less."]}, "run_times": {"this_property": ["r²SCAN+rVV10 single point with band energies, 3 runs (10 atoms, 5×5×5 k-mesh): from 9 s (bands at 16 k-points) to 16 s (bands at 43 k-points) on 4 vCPUs, summing to 35 s.", "r²SCAN+rVV10 single point with band energies, 3 runs (10 atoms, 5×5×5 k-mesh): from 11 s (bands at 320 k-points) to 20 s (bands at 93 k-points) on 16 vCPUs (Intel Xeon), summing to 45 s.", "BoltzTraP2, band interpolation and Boltzmann transport (10 atoms, 5 bands, 177 irreducible k-points): 5 s on 4 vCPUs (AMD EPYC).", "Together these used 15 vCPU-minutes."]}}